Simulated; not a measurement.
{"formula": "Y2CrPt4Ge3", "space_group": "P-4m2", "property": "magnetic moments under pressure", "method": {"name": "r²SCAN, from cells of slightly less and more volume with the shape and atoms relaxed, at 0 K", "program": "dft", "known_error": "In our tests of r²SCAN on three strongly magnetic metals, the net moment's fall with pressure was within 12% of the measured one in two of them, but three times too small in YFe₂, and in 29 crystals whose d ln m/d ln V was 1 or more, another meta-GGA found no magnetic order in half, and typically differed by a factor of two in the rest."}, "notes": ["The values leave out spin–orbit coupling.", "The remaining notes are on the crystal's structure and ground state.", "r²SCAN puts the magnetic metals Cr, Fe and Co too low in energy beside many of their compounds, so one that has been made can seem unstable, most of all where that element is among its competing phases.", "r²SCAN can give a metal moments that are too large, or that the real one lacks, and can choose the wrong order."], "structure": {"cell": {"a": 4.181, "c": 10.494}, "sites": [["Y", "2g", 0, 0.5, 0.2536], ["Cr", "1a", 0, 0, 0], ["Pt", "1c", 0.5, 0.5, 0.5], ["Pt", "1d", 0, 0, 0.5], ["Pt", "2g", 0, 0.5, 0.8629], ["Ge", "1b", 0.5, 0.5, 0], ["Ge", "2g", 0, 0.5, 0.635]], "relaxed_in": "r²SCAN", "starting_structure": "a calculated one from the Alexandria database"}, "values": {"log_moment_slope_with_log_volume": 0.81, "hydrostatic_bulk_modulus_GPa": 138}, "ground_state": {"method": "r²SCAN", "program": "dft", "energy_above_hull_meV_per_atom": 57, "magnetic_order": "antiferromagnetic"}, "notes_on_the_results": {"notes": ["With 2% less and more volume (steps of 0.02 in ln V), and the shape and atoms relaxed, in the same magnetic order, the pressure changes by +2.89 and −2.64 GPa, which is a bulk modulus of 138 GPa. Each 1% of volume changes a by 0.48% and c by 0.04%.", "The integral of the spin density's size, which is 0.42 μB per atom, changes by −1.66% when squeezed and by +1.58% when stretched, so d ln m/d ln V is 0.81."]}, "run_times": {"this_property": ["r²SCAN relaxation in a fixed cell, 5 runs (20 atoms, 243 k-points, spin-polarised): from 31 s (2 steps) to 3.8 min (3 steps) on 16 vCPUs, summing to 7.9 min."]}}